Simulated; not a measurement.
{"formula": "CrFe3Al2", "space_group": "Cmmm", "property": "surface energy and work function", "of": {"face": "(0 0 1)", "terminations": ["3 Al, with 3 Fe at 1.48 Å beneath it as cut", "3 Fe, with Cr2Al at 1.35 Å beneath it as cut"]}, "method": {"name": "r²SCAN on a slab", "program": "dft", "known_error": "In our r²SCAN tests on four faces of Fe and Ni, work functions were 0.25 to 1.0 eV too low, and Fe's mean surface energy matched measurement; other magnets' are untested."}, "notes": ["The slab was started in the crystal's magnetic order, and no other was tried at the face.", "The surface stress is rough: in our test on one face of a metal, it went from 0.8 to 1.9 N/m with the mesh and the thickness.", "The moments are sizes, for each element's outermost atoms, however deep those lie. Each is within a sphere whose radius is about 0.4 of its atom's shortest bond, so a change in that bond at the face changes the value by that alone.", "The cut breaks 46.9 Fe–Al (2.51 to 2.60 Å), 11.7 Fe–Fe (2.91 to 2.99 Å), 7.8 Cr–Al (2.84 Å) and 3.9 Al–Al (2.84 Å) bonds per nm², for the two new faces together.", "The slab's two sides differ, so its energy and stress are their means, and any pair of numbers is in the order of the terminations.", "The slab is bare and stoichiometric. A learned potential (PET-OMat) chose its cut and starting positions, from which r²SCAN relaxed it, with its middle held. A reconstruction may have been missed, and no other thickness was tried.", "The remaining notes are on the crystal's structure and ground state.", "r²SCAN puts the magnetic metals Cr, Fe and Co too low in energy beside many of their compounds, so one that has been made can seem unstable, most of all where that element is among its competing phases.", "r²SCAN can give a metal moments that are too large, or that the real one lacks, and can choose the wrong order."], "caution": "The crystal's structure or ground state is in some doubt; see the notes after the results.", "values": {"mean_surface_energy_J_per_m2": 2.11, "work_function_eV": [3.68, 3.92], "mean_tensile_surface_stress_averaged_over_directions_N_per_m": 2.2, "outer_atoms_move_out_from_slab_middle_A": [{"Al": -0.08}, {"Fe": 0.03}], "moment_within_spheres_of_topmost_atoms_μB": [{"Fe": 2.01, "Cr": 0.78}, {"Fe": 2.96, "Cr": 0.45}], "their_moment_within_spheres_in_the_crystal_μB": [{"Fe": 2.26, "Cr": 0.57}, {"Fe": 2.26, "Cr": 0.57}]}, "structure": {"cell": {"a": 4.127, "b": 12.406, "c": 5.673}, "sites": [["Cr", "4i", 0, 0.1611, 0], ["Fe", "4k", 0, 0, 0.2435], ["Fe", "8n", 0, 0.3288, 0.2361], ["Al", "2b", 0.5, 0, 0], ["Al", "2c", 0.5, 0, 0.5], ["Al", "4j", 0, 0.1653, 0.5]], "relaxed_in": "r²SCAN", "starting_structure": "a calculated one from the Alexandria database", "slab": {"atoms": 48, "thickness_A": 11.3, "surface_cell": {"a": 6.48, "b": 8.25, "gamma": 73.2}}}, "ground_state": {"method": "r²SCAN", "program": "dft", "energy_above_hull_meV_per_atom": 165, "magnetic_order": "antiferromagnetic"}, "notes_on_the_results": {"notes": ["The remaining notes are on the crystal's structure and ground state.", "In its magnetic order, a distortion strains the crystal by up to 1.5% and shifts atoms by up to 0.02 Å, which is averaged out in the structure that is given."]}, "run_times": {"this_property": ["The learned potential PET-OMat, first guess at the structure, which DFT may not use (24 atoms): 9 s on 4 vCPUs (Intel Xeon).", "The learned potential PET-OMat, screening and relaxations of candidate slabs, 4 runs: from 70 s (at most 96 atoms, 1 face) to 4.4 min (at most 96 atoms, 11 faces) on 16 vCPUs (AMD EPYC), summing to 8.9 min.", "r²SCAN relaxation in a fixed cell, 6 runs (spin-polarised, cell with vacuum): from 2.4 min (48 atoms, 30 k-points, 5 steps) to 55 min (72 atoms, 25 k-points, 23 steps) on 16 vCPUs (Intel Xeon), summing to 2.8 h.", "r²SCAN single point, 9 runs (spin-polarised): from 57 s (24 atoms, 756 k-points) to 27 min (72 atoms, 49 k-points, cell with vacuum) on 16 vCPUs (Intel Xeon), summing to 68 min.", "Together these used 66 vCPU-hours.", "These runs were for 6 cuts of its faces together."]}}